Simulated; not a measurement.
{"property": "core-level binding energies and their shifts (XPS)", "surface": "bare amorphous InGaZnO₄", "species": "What this step leaves on the surface.", "step": "Further dissociation, on bare amorphous InGaZnO₄: first AlMe₃ monomer dissociates at its bond to Me; and in this step the fragment gives Me to the face", "equation": "AlMe₂* → AlMe* + Me*", "notation": "A star marks what is bound to the surface. Me is methyl.", "molecules": ["AlMe₃, trimethylaluminium (TMA)"], "structure_from": "r²SCAN+rVV10 in our DFT code relaxed it, after a search with a learned potential. In that functional the step's energy is -0.50 eV, where a negative one is downhill. That doesn't show that the step occurs, and the product may have lower forms.", "series": ["Core levels after a step on several surfaces: first AlMe₃ monomer dissociates at its bond to Me; and in this step the fragment gives Me to the face, changing the surface", "Core levels after a step on bare amorphous InGaZnO₄: AlMe₃ monomer loses one Me after another, the first as it arrives from the gas, changing the number of ligands already lost"], "slab": "The slab was cut from a glass that the learned potential PET-MAD-S 1.6 quenched from the melt, and that r²SCAN+rVV10 relaxed to zero stress. Its lower part is held, and carries three split water molecules. That potential placed the water, and annealed the slab, and r²SCAN+rVV10 then chose among several forms. Here its cell has 51 O, 12 Zn, 12 In, 12 Ga, 15 H, Al and 3 C in all, on 1.16 nm², which makes 0.86 of the added species per nm². This is one patch of 1.2 nm² of one glass, whose sites differ from each other and from other patches'.", "definition": "A binding energy is the energy that takes one electron out of that atom's core shell, with the other electrons relaxed and the nuclei held, as in the main line of an X-ray photoelectron spectrum (XPS). It counts from the clean face's vacuum level, with the substrate's own lines held where they are on the clean face, as spectra are aligned in practice. A measured spectrum counts from the sample's Fermi level, and so lies several eV lower, so it's the distances between the lines here, the substrate's included, that compare with one. A shift is this line less the other, so that a positive one is a higher binding energy. Its initial-state part is the change in the depth of the shell's Kohn–Sham level without a hole, and its final-state part is the rest, which is negative where the hole is better screened. Satellites, multiplets and vibrations are left out.", "method": "Plane-wave PAW DFT in VASP 6.6.1, in r²SCAN, HSE06 and PBEsol, all on that one structure, with a cutoff of 450 eV, real-space projectors, Gaussian smearing of 0.05 eV, the Γ point, and the Coulomb kernel cut off across the vacuum. The PAW files are O, Zn, In_d, Ga_d, H, Al_GW and C. Each energy is the difference of two self-consistent total energies, with and without the hole (ΔSCF). The hole is spherical and has no spin, and the rest of the core is frozen. The runs have no spin. The electron leaves the slab. Our own classical correction turns the thin slab, with a hole in every cell, into a thick solid with one hole. It treats the hole as a charge in a layered dielectric (after Komsa and Pasquarello, Phys. Rev. Lett. 110, 095505, 2013), whose permittivity is the slab's own answer to a field in r²SCAN. With a hole the bands' fillings are held, with few or no empty bands, so VASP's warnings of too few bands and of their order are expected. The energy is minimised until a step gains under 3 meV, or for at most 16 steps (twice, if those still gain over 30), in PBEsol from the ground state's orbitals, and then in each other functional from the last one's. That aims at the state which grows out of the ground state, though where the hole pulls an empty level down, electrons can drift into it. Charges are Bader's, from critic2, and count the hole's own. They're only a rough guide to a shift, since a hole makes its atom's basin swell, and the border between two atoms of one element moves easily. So a species' gain of Bader electrons overstates what the hole draws from the slab, most of all where its atom is bonded to the surface. A bond here is a distance within about 0.4 Å of the sum of two covalent radii. For H that is 0.3 Å, so a line's fragment may be named without an H that bridges to the surface.", "scale": "The calculation gives only differences, so each functional is made to match one measured line of each element, which no shift depends on: Al 2p3/2 at 72.7 eV from the Fermi level in aluminium (as given by Preobrajenski et al., 2021), with HSE06 made to match r²SCAN on AlCl3 gas instead; C 1s at 290.84 eV in CH4 gas (as given by Wang and Chong, 2025); O 1s at 539.9 eV in H2O gas (as given by Ozaki et al., 2016); Zn 2p3/2 at 1021.8 eV from the Fermi level in zinc (as given by the X-Ray Data Booklet), with HSE06 made to match r²SCAN on ZnMe2 gas instead; Ga 2p3/2 at 1116.4 eV from the Fermi level in gallium (as given by the X-Ray Data Booklet), with HSE06 made to match r²SCAN on GaMe3 gas instead; In 3d5/2 at 443.9 eV from the Fermi level in indium (as given by the X-Ray Data Booklet), with HSE06 made to match r²SCAN on InMe3 gas instead. ", "known_errors": "Our lab check was on OH, water and small molecules on oxides, half of them on TiO₂. r²SCAN missed 14 measured shifts between two lines of one element in one sample by 0.30 eV on average, or 11% of their mean size (HSE06 by 0.31 eV and PBEsol by 0.29 eV), and by 1.1 at most, and had the right sign in 14 of the 14 of 0.2 eV or more. It missed 4 distances between lines of unlike elements by 0.34 eV on average, or 0.16% (HSE06 by 0.26 eV and PBEsol by 0.53 eV), and by 0.5 at most. That met our own marks. It had no case like this one, with such a species on this sort of substrate, so these values' errors may be larger. The scale of Al, Zn, Ga and In is set in a metallic crystal, and carries over to other materials less well. On such scales r²SCAN's binding energies of gases were off from measurements by -0.1 to +0.1 eV for Sn, -1.2 to -0.3 eV for Ti, -1.1 to -0.3 eV for Cr, +0.3 to +0.4 eV for Fe and +0.2 to +0.9 eV for Co (at most 0.3%), and no other element was tested. A distance between such a line and another element's has that error too, and shifts between like compounds should be surer. On the molecules by which we chose the PAW files, r²SCAN's shifts differed on average from those of all-electron PySCF, whose whole core relaxes, by 0.15 eV for Al (6%; 6 molecules; 0.09 eV in the final-state part alone), 0.05 eV for C (1%; 10 molecules; 0.03 eV in the final-state part alone), 0.03 eV for O (2%; 8 molecules; 0.05 eV in the final-state part alone), 0.14 eV for Zn (6%; 3 molecules; 0.29 eV in the final-state part alone), 0.04 eV for Ga (2%; 4 molecules; 0.29 eV in the final-state part alone) and 0.04 eV for In (2%; 3 molecules; 0.08 eV in the final-state part alone). In tests on a few insulators and semiconductors, a line moved by 0.03 eV on average and 0.16 at most with the holes twice as far apart, at the same coverage (21 holes, in PBEsol); by 0.03 eV on average and 0.10 at most with a thicker slab (9 holes, in PBEsol); by 0.01 eV on average and 0.08 at most with a finer k-mesh (15 holes, in PBEsol); by 0.03 eV on average and 0.13 at most with a cutoff of 600 eV and exact projectors (9 holes, in r²SCAN). Between our thin slabs of one compound, the distance of the substrate's own lines from each other varies by up to about 0.4 eV (0.7 in SrTiO₃). No shift of a surface species from a free molecule was checked against measurements, and such a one also has the error of the face's vacuum level. The lines are for this coverage, and include the field of the species in the other cells. In three PBEsol tests outside metals, a quarter of the coverage moved a line by 0.14 to 0.37 eV, or 14 to 27% of the species' change to the vacuum level. A line also depends on its structure: bonds 0.02 Å shorter moved one molecule's Hf 4f by 0.22 eV.", "not_calculated": "The lines of 3 further sorts of atom in or beside the species.", "substrate": {"about": "Its own lines are of a hole on one atom near the clean slab's middle, which is only 5 Å under its outermost atoms, moved by their initial-state shifts to the mean of that element's atoms there.", "binding_energy_eV": {"In 3d5/2": {"r²SCAN": 450.38, "HSE06": 450.5, "PBEsol": 450.19}, "Ga 2p3/2": {"r²SCAN": 1123.01, "HSE06": 1123.15, "PBEsol": 1122.76}, "Zn 2p3/2": {"r²SCAN": 1027.16, "HSE06": 1027.3, "PBEsol": 1027.0}, "O 1s": {"r²SCAN": 536.04, "HSE06": 536.05, "PBEsol": 536.09}}, "standard_deviation_of_those_atoms'_levels_in_r²SCAN_eV": {"In": 0.25, "Ga": 0.2, "Zn": 0.23, "O": 0.27}, "electronic_permittivity_in_the_slab's_middle_in_r²SCAN": 4.2, "change_of_the_vacuum_level_from_the_clean_face's_in_r²SCAN_eV": -0.49}, "lines": [{"line": "Al 2p3/2", "atom": "Al1", "which_is": "Al in CH3Al, bonded to C, and to 2 O of the surface", "atoms_like_it_with_itself": 1, "bond_lengths_ang": {"C": [1.94], "surface O": [1.69, 1.72]}, "height_over_the_clean_face's_outermost_heavy_atom_ang": -0.3, "binding_energy_eV": {"r²SCAN": 79.54, "HSE06": 79.54, "PBEsol": 79.4}, "shifts": [{"from": "free AlMe3's Al bonded to 3 C", "eV": {"r²SCAN": 0.2, "HSE06": 0.24, "PBEsol": 0.09}, "initial-state_part_in_r²SCAN_eV": 1.27, "final-state_part_in_r²SCAN_eV": -1.07}], "in_r²SCAN": {"bader_charge_without_and_with_the_hole_e": [2.35, 2.59], "species'_gain_of_bader_electrons_with_the_hole": 0.39, "correction_for_the_hole's_images_already_included_eV": 2.77}}, {"line": "C 1s", "atom": "C2", "which_is": "C in CH3, bonded to 3 H, and to 2 Zn of the surface", "atoms_like_it_with_itself": 1, "bond_lengths_ang": {"H": [1.09, 1.1, 1.1], "surface Zn": [2.04, 2.22]}, "height_over_the_clean_face's_outermost_heavy_atom_ang": 0.4, "binding_energy_eV": {"r²SCAN": 290.01, "HSE06": 290.06, "PBEsol": 290.08}, "shifts": [{"from": "free AlMe3's C bonded to 3 H and Al", "eV": {"r²SCAN": 0.56, "HSE06": 0.58, "PBEsol": 0.54}, "initial-state_part_in_r²SCAN_eV": 2.16, "final-state_part_in_r²SCAN_eV": -1.6}], "in_r²SCAN": {"bader_charge_without_and_with_the_hole_e": [-0.56, -1.26], "species'_gain_of_bader_electrons_with_the_hole": 0.37, "correction_for_the_hole's_images_already_included_eV": 2.81}}, {"line": "C 1s", "atom": "C3", "which_is": "C in CH3, bonded to 3 H, and to Ga of the surface", "atoms_like_it_with_itself": 1, "bond_lengths_ang": {"H": [1.09, 1.09, 1.09], "surface Ga": [1.93]}, "height_over_the_clean_face's_outermost_heavy_atom_ang": 0.5, "binding_energy_eV": {"r²SCAN": 289.65, "HSE06": 289.67, "PBEsol": 289.69}, "shifts": [{"from": "free AlMe3's C bonded to 3 H and Al", "eV": {"r²SCAN": 0.2, "HSE06": 0.19, "PBEsol": 0.15}, "initial-state_part_in_r²SCAN_eV": 1.48, "final-state_part_in_r²SCAN_eV": -1.28}], "in_r²SCAN": {"bader_charge_without_and_with_the_hole_e": [-0.44, -1.21], "species'_gain_of_bader_electrons_with_the_hole": 0.39, "correction_for_the_hole's_images_already_included_eV": 2.88}}, {"line": "C 1s", "atom": "C4", "which_is": "C in CH3Al, bonded to 3 H and Al", "atoms_like_it_with_itself": 1, "bond_lengths_ang": {"H": [1.09, 1.09, 1.1], "Al": [1.94]}, "height_over_the_clean_face's_outermost_heavy_atom_ang": 1.0, "binding_energy_eV": {"r²SCAN": 289.49, "HSE06": 289.55, "PBEsol": 289.55}, "shifts": [{"from": "free AlMe3's C bonded to 3 H and Al", "eV": {"r²SCAN": 0.03, "HSE06": 0.07, "PBEsol": 0.0}, "initial-state_part_in_r²SCAN_eV": 1.15, "final-state_part_in_r²SCAN_eV": -1.12}], "in_r²SCAN": {"bader_charge_without_and_with_the_hole_e": [-0.79, -1.42], "species'_gain_of_bader_electrons_with_the_hole": 0.16, "correction_for_the_hole's_images_already_included_eV": 2.97}}, {"line": "O 1s", "atom": "O5", "which_is": "surface O bonded to 2 Zn, and to Al of the species", "atoms_like_it_with_itself": 1, "bond_lengths_ang": {"Zn": [1.93, 1.93], "species Al": [1.72]}, "height_over_the_clean_face's_outermost_heavy_atom_ang": -1.5, "binding_energy_eV": {"r²SCAN": 536.39, "HSE06": 536.36, "PBEsol": 536.47}, "shifts": [{"from": "the substrate's own line", "eV": {"r²SCAN": 0.35, "HSE06": 0.31, "PBEsol": 0.38}, "initial-state_part_in_r²SCAN_eV": -0.14, "final-state_part_in_r²SCAN_eV": 0.49}], "in_r²SCAN": {"bader_charge_without_and_with_the_hole_e": [-1.44, -0.86], "correction_for_the_hole's_images_already_included_eV": 2.62}}, {"line": "Zn 2p3/2", "atom": "Zn6", "which_is": "surface Zn bonded to 2 O, and to C of the species", "atoms_like_it_with_itself": 1, "bond_lengths_ang": {"O": [1.87, 1.94], "species C": [2.04]}, "height_over_the_clean_face's_outermost_heavy_atom_ang": -1.4, "binding_energy_eV": {"r²SCAN": 1027.49, "HSE06": 1027.58, "PBEsol": 1027.39}, "shifts": [{"from": "the substrate's own line", "eV": {"r²SCAN": 0.33, "HSE06": 0.28, "PBEsol": 0.39}, "initial-state_part_in_r²SCAN_eV": 0.53, "final-state_part_in_r²SCAN_eV": -0.2}], "in_r²SCAN": {"bader_charge_without_and_with_the_hole_e": [1.15, 1.72], "correction_for_the_hole's_images_already_included_eV": 2.62}}, {"line": "Ga 2p3/2", "atom": "Ga7", "which_is": "surface Ga bonded to 3 O, and to C of the species", "atoms_like_it_with_itself": 1, "bond_lengths_ang": {"O": [1.88, 1.89, 1.94], "species C": [1.93]}, "height_over_the_clean_face's_outermost_heavy_atom_ang": -0.8, "binding_energy_eV": {"r²SCAN": 1123.07, "HSE06": 1123.14, "PBEsol": 1122.91}, "shifts": [{"from": "the substrate's own line", "eV": {"r²SCAN": 0.06, "HSE06": -0.02, "PBEsol": 0.15}, "initial-state_part_in_r²SCAN_eV": -0.15, "final-state_part_in_r²SCAN_eV": 0.21}], "in_r²SCAN": {"bader_charge_without_and_with_the_hole_e": [1.63, 1.99], "correction_for_the_hole's_images_already_included_eV": 2.72}}, {"line": "O 1s", "atom": "O8", "which_is": "surface O bonded to Ga, and to Al of the species", "atoms_like_it_with_itself": 1, "bond_lengths_ang": {"Ga": [1.78], "species Al": [1.69]}, "height_over_the_clean_face's_outermost_heavy_atom_ang": -0.4, "binding_energy_eV": {"r²SCAN": 536.07, "HSE06": 536.03, "PBEsol": 536.12}, "shifts": [{"from": "the substrate's own line", "eV": {"r²SCAN": 0.03, "HSE06": -0.01, "PBEsol": 0.04}, "initial-state_part_in_r²SCAN_eV": -0.74, "final-state_part_in_r²SCAN_eV": 0.77}], "in_r²SCAN": {"bader_charge_without_and_with_the_hole_e": [-1.46, -0.82], "correction_for_the_hole's_images_already_included_eV": 2.73}}], "agreement_of_the_functionals": {"shifts_whose_sign_they_agree_on": 4, "shifts_whose_sign_they_disagree_on": 0, "other_shifts_within_0.1_eV_of_zero_in_one_or_more": 4, "their_mean_span": "0.09 eV, or 40% of the shifts' mean size"}, "clean_face's_top_atoms'_binding_energies_in_r²SCAN_eV": ["Ga bonded to 4 O, 2.5 Å deep: 1122.68", "Ga bonded to 4 O, 1.2 Å deep: 1123.17", "Zn bonded to 3 O, 3.0 Å deep: 1027.48", "Zn bonded to 3 O, 1.9 Å deep: 1028.13", "O bonded to Ga and In, 0.0 Å deep: 535.19", "O bonded to 2 Ga and Zn, 3.1 Å deep: 536.43", "O bonded to Zn and 2 Ga, 0.9 Å deep: 537.14", "O bonded to Ga, Zn and In, 2.0 Å deep: 536.06", "O bonded to Ga, Zn and In, 2.1 Å deep: 536.50", "O bonded to 3 Ga, 2.8 Å deep: 535.98", "O bonded to 3 Ga, 1.5 Å deep: 537.15", "O bonded to 2 Ga, 0.4 Å deep: 535.70"], "structure": {"about": "In Å, with z along the outward normal. The atoms with lines are numbered, and the rest of the species and the slab's nearest atoms follow.", "cell_ang": [[10.829, 0.0, 0.0], [0.318, 10.751, 0.0], [0.0, 0.0, 24.0]], "atoms": ["Al1 0.00 0.00 0.00", "C2 -5.46 0.14 0.68", "C3 2.65 -3.84 0.76", "C4 -0.74 1.24 1.29", "O5 -1.03 -0.65 -1.22", "Zn6 -5.71 1.11 -1.10", "Ga7 4.08 -3.51 -0.51", "O8 1.63 -0.44 -0.09", "H 1.83 -4.35 0.27", "H 2.28 -2.89 1.16", "H 3.01 -4.46 1.58", "H -6.38 -0.25 1.10", "H -5.30 1.13 1.14", "H -4.62 -0.44 1.09", "H -0.50 0.97 2.33", "H -0.28 2.22 1.12", "H -1.82 1.34 1.22", "Ga 2.64 -0.70 -1.54", "O -5.26 2.82 -1.69", "O 4.77 -4.97 -1.47", "O 3.96 -2.01 -1.65", "Zn -0.21 -1.22 -2.88", "Zn -2.40 0.43 -2.06", "O 5.95 -3.10 -0.19", "O -7.32 0.80 -2.13", "Zn -5.06 -1.36 -0.91", "O -4.19 -0.38 -2.30", "O 0.00 4.14 -0.67", "O -1.37 0.35 -3.80", "Ga 6.58 -4.69 -0.89", "O 1.68 -1.40 -2.97", "In -1.98 3.96 -0.89", "Ga 4.12 -6.54 -2.10", "In -4.04 2.85 -3.44", "O -2.46 2.33 -2.10", "O -0.95 -2.54 -4.14", "Ga -4.78 -0.59 -4.02"]}, "run_times": ["the ground state of a slab in VASP, in PBEsol and then r²SCAN and then HSE06, with its answer to a field (106 atoms): 1,911 s on 16 vCPUs (AMD EPYC).", "a core hole of a slab in VASP, in PBEsol and then r²SCAN and then HSE06, 8 runs (106 atoms): 809 to 1,420 s each on 16 vCPUs (AMD EPYC, Intel Xeon)."]}